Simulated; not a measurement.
{"formula": "Li2Ca2US6", "space_group": "C2/m", "property": "electric field gradients and quadrupole couplings", "method": {"name": "r²SCAN", "program": "dft", "known_error": "In our tests on 74 crystals, 83 quadrupole couplings of various elements lay typically 10% from the measured ones, and within 25% four times in five, though small ones can be far off."}, "notes": ["The gradients are for atoms at rest. Vzz is the tensor's principal value of largest size. A coupling is the size of eQVzz/h, for the isotope's tabulated quadrupole moment Q (Stone, IAEA, INDC(NDS)-0833, 2021). A site's number counts its element's sites in the structure's order. The gradients are calculated with harder PAW data than usual, which can change the gradients at elements other than U by about a tenth.", "Spin–orbit coupling is left out, which can move the gradients at and beside U. In our tests it moved some heavy elements' by next to nothing, and Bi's in Bi₂Se₃ by over half.", "The remaining notes are on the crystal's structure and ground state.", "The gap in r²SCAN is typically 20 to 30% too narrow, by our tests.", "With spin–orbit coupling a gap in r²SCAN is usually too narrow, so it needn't be nearer the real one than the gap without."], "values": {"sites": {"Li": {"Vzz_1e21_V_per_m2": -0.097, "asymmetry": 0.44, "isotope": "7Li", "quadrupole_coupling_size_MHz": 0.094, "highest_NQR_line_MHz": 0.049}, "Ca": {"Vzz_1e21_V_per_m2": 1.02, "asymmetry": 0.26, "isotope": "43Ca", "quadrupole_coupling_size_MHz": 1.0, "highest_NQR_line_MHz": 0.214}, "U": {"Vzz_1e21_V_per_m2": 6.95, "asymmetry": 0.68, "Vzz_axis": "at 66° to its shortest bond (to S)"}, "S1": {"Vzz_1e21_V_per_m2": 0.195, "asymmetry": 0.67, "isotope": "33S", "quadrupole_coupling_size_MHz": 0.328, "highest_NQR_line_MHz": 0.176}, "S2": {"Vzz_1e21_V_per_m2": -1.62, "asymmetry": 0.48, "isotope": "33S", "quadrupole_coupling_size_MHz": 2.71, "highest_NQR_line_MHz": 1.41}}}, "structure": {"cell": {"a": 6.929, "b": 11.881, "c": 6.439, "beta": 107.15}, "sites": [["Li", "4g", 0, 0.1408, 0], ["Ca", "4h", 0, 0.3343, 0.5], ["U", "2c", 0, 0, 0.5], ["S", "4i", 0.2343, 0, 0.2599], ["S", "8j", 0.2149, 0.1545, 0.7386]], "relaxed_in": "r²SCAN", "starting_structure": "a calculated one from the Alexandria database"}, "ground_state": {"method": "r²SCAN", "program": "dft", "energy_above_hull_meV_per_atom": 64, "magnetic_order": "none"}, "run_times": {"this_property": ["r²SCAN single point with electric field gradients (11 atoms, 180 k-points, 800 eV cutoff): 1.8 min on 4 vCPUs (Intel Xeon)."]}}